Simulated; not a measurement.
{"formula": "SrCa7Mn6Ti2O24", "space_group": "Amm2", "property": "orbital make-up of the electronic states", "method": {"name": "r²SCAN+U (U = 1.7 eV on Mn and 1.4 eV on Ti), with Löwdin's projections of the states", "program": "our DFT code", "known_error": "In our tests on eleven compounds of Cr to Ni, VASP's U, which acts on other orbitals than our DFT code's, gave the d states 1 to 9 points more of the valence edge, in one made the lowest empty state another band's, and moved the d states' centre up by up to 0.4 eV and the anion's p down by up to 0.6 in the five where those were compared, while another choice of orbitals often changes a share by 10 to 60% of itself."}, "notes": ["Our DFT code projects the states on free atoms' orbitals, made orthogonal by Löwdin's method, and our own script averages over energy, so counts and shares are approximate.", "A shell's centre is the mean energy of the middle 80% of its filled states, over all its element's atoms, and its marks are the means around their 10% and 90% points. Its count includes its share of the bonds, so a formally empty shell has one too.", "What a shell has below the lowest energy that is counted, as in the 2s bands of N, O and F, is left out, so its count can be short.", "Energies are from the valence-band top, and states are counted down to −12 eV. A shell may have gaps between its marks, so its centre is a mean and needn't be a level. Weight in a distant band can pull a mark far out, and the centre too.", "The U lowers the filled states of the shell that it acts on and raises the empty ones, so these figures depend on its size.", "The shares of the highest filled and the lowest empty state are means over any states that are degenerate with them. Those within 0.3 eV can differ, since a flatter band nearby can outweigh that state.", "The rest of the states lies in shells that aren't named, such as most elements' outer s, or in no orbital, as between the atoms. Most metals' empty p shells aren't projected on, so their neighbours' counts and shares take in part of that weight.", "The empty d shells of Sr and Ca are projected on for the shares, and not for the counts.", "The d shells of Sr and Ca are wide enough to take in part of the neighbours' states, so their weight in the filled states can be too high.", "The remaining notes are on the crystal's structure and ground state.", "In our tests on oxides, the gap in r²SCAN with a U missed measured ones by 0.5 eV on average, and was about as often too wide as too narrow.", "r²SCAN+U can choose the wrong magnetic order, or give one to a crystal that really has none."], "caution": "The crystal's structure or ground state is in some doubt; see the notes after the results.", "values": {"filled_shells": {"Mn 3d": {"electrons_per_atom": 4.8, "centre_eV": -4.08, "lower_mark_eV": -5.5, "upper_mark_eV": -1.1}, "Ti 3d": {"electrons_per_atom": 2.0, "centre_eV": -3.35, "lower_mark_eV": -4.8, "upper_mark_eV": -1.4}, "O 2p": {"electrons_per_atom": 5.1, "centre_eV": -2.36, "lower_mark_eV": -5.0, "upper_mark_eV": -0.5}}, "shares_within_0.3_eV_of_the_valence_band_top_percent": {"O 2p": 93, "Mn 3d": 3, "Ca 3d": 2, "the rest": 1}, "shares_within_0.3_eV_of_the_conduction_band_bottom_percent": {"Mn 3d": 75, "O 2p": 15, "the rest": 8}, "shares_of_the_highest_filled_state_percent": {"O 2p": 97, "Ca 3d": 2, "the rest": 1}, "shares_of_the_lowest_empty_state_percent": {"Mn 3d": 81, "O 2p": 10, "the rest": 9}}, "structure": {"cell": {"a": 7.475, "b": 10.617, "c": 10.713}, "sites": [["Sr", "2a", 0, 0, 0.0004], ["Ca", "2a", 0, 0, 0.4903], ["Ca", "2b", 0.5, 0, 0.0041], ["Ca", "2b", 0.5, 0, 0.4977], ["Ca", "4d", 0, 0.2449, 0.2527], ["Ca", "4e", 0.5, 0.2474, 0.243], ["Mn", "4c", 0.2514, 0, 0.2491], ["Mn", "8f", 0.2514, 0.249, 0.4971], ["Ti", "4c", 0.2509, 0, 0.7465], ["O", "2a", 0, 0, 0.224], ["O", "2a", 0, 0, 0.7085], ["O", "2b", 0.5, 0, 0.282], ["O", "2b", 0.5, 0, 0.7866], ["O", "4d", 0, 0.2424, 0.5358], ["O", "4e", 0.5, 0.2574, 0.4588], ["O", "8f", 0.2148, 0.124, 0.3735], ["O", "8f", 0.296, 0.1269, 0.6188], ["O", "8f", 0.2112, 0.1305, 0.871], ["O", "8f", 0.2859, 0.1244, 0.123]], "relaxed_in": "r²SCAN+U (U = 1.7 eV on Mn and 1.4 eV on Ti)", "starting_structure": "a calculated one from the Materials Project"}, "ground_state": {"method": "r²SCAN+U", "program": "our DFT code", "energy_above_hull_meV_per_atom": 23, "magnetic_order": "antiferromagnetic"}, "notes_on_the_results": {"notes": ["The remaining notes are on the crystal's structure and ground state.", "The crystal's relaxation moved far from the starting structure."]}, "run_times": {"this_property": ["Our DFT code, r²SCAN+U single point with density of states, 2 runs (40 atoms, 4×4×4 k-mesh, 8×8×8 k-mesh for the density of states, spin-polarised): 14 to 16 min each on 16 vCPUs (Intel Xeon).", "Of these, the runs added for the analysis of the shells (methods run: r²SCAN+U) used 3.7 vCPU-hours.", "Of these, the runs added for the analysis of the band edges (methods run: r²SCAN+U) used 4.3 vCPU-hours.", "A calculation may also rest on runs that weren't added for it."]}}